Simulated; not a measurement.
{"molecule": "WSCl2", "what": "The cross section and rate for the ionisation of dichlorosulfidotungsten by electrons, with its polarisability, in the gas", "formula": "Cl2SW", "about": "Each species is calculated as one molecule in vacuum, in its lowest form found. Molecules are chosen to fill series, and some have never been made.", "series": ["The ions of WSClₙ, in the gas"], "method": {"structure": "The lowest form found of the neutral, a triplet, from starts that the learned potential OrbMol-v2 proposed. It was relaxed in ωB97X-D3(BJ), in PySCF.", "cross_section": "The binary-encounter-Bethe (BEB) model of Kim and Rudd (Phys. Rev. A 50, 3954), a formula with no fitted constant, on the binding and kinetic energies of Hartree–Fock orbitals from PySCF 2.15.1. Those are in def2-TZVP. The level with the largest share (92%) of the orbital that ωB97X-D3(BJ)'s ion lacks is moved to ωB97M-V's vertical ionisation energy, as is any that lies above that, and the others keep Hartree–Fock's energies, which are often too deep. The rates depend strongly on those levels, so they're rougher than the peak. It's the total over all the ions that a collision gives, but leaves out excitation followed by autoionisation. Orbitals of like energies are listed together. Atoms beyond Ne have that basis uncontracted, and SBKJC core potentials, after Huo and Kim (Chem. Phys. Lett. 319, 576). Ionisation from those cores is left out.", "on_G₀W₀'s_levels": "The same sum, on ωB97X-D3(BJ)'s orbitals in that basis, with their binding energies from PySCF's G₀W₀ (density-fitted, by analytic continuation), and with no level moved. Each estimates a band of the photoelectron spectrum, without spin–orbit coupling, though beyond about 20 eV a real band often breaks up into satellites. Levels that DFT puts deeper than 40 eV only keep DFT's energies, and are marked so. A level's make-up is Löwdin's, in the free atoms' orbitals. Each spin has levels of its own, which only roughly stand for the ion's multiplets.", "dipole_and_polarisability": "ωB97M-V without its VV10 term, in PySCF, with all electrons in x2c-TZVPPall and diffuse functions. The polarisability is the electronic part alone, from the dipole in small static fields."}, "checks_against_measurements": ["On 1 measured peak cross section of a transition metal's compound, BEB on Hartree–Fock's levels is off by 0.30 Å² (2.0%), but that is too few to judge. BEB on G₀W₀'s levels is off by 9.7%.", "The rates, and the cross sections away from the peak, aren't checked.", "On 23 measured first photoelectron bands of transition metals' compounds (mostly closed shells), G₀W₀ is off by a mean of 0.25 eV (2.6%) and at most 0.7 eV, which passes the limit of 5% that was set beforehand. Their deeper levels aren't checked.", "On 16 measured polarisabilities (of hydrides, halides, three metallocenes and OsO4), ωB97M-V is off by a mean of 0.31 Å³ (3.6%), which passes the limit of 6% that was set beforehand, as do its trends. It had no case like this one, so this counts as unchecked."], "doubts": ["Some of these results are doubtful; see the notes after them."], "vertical_ionisation_energy_eV": {"ωB97M-V": 8.62, "PBE0-D3(BJ)": 8.56, "r²SCAN-D4": 8.4, "B2GP-PLYP-D3(BJ)": 8.44, "CCSD(T)": 8.45}, "Hartree–Fock_orbitals_[binding_eV,kinetic_eV,electrons]": [[10.4, 41.9, 1, "moved to the ionisation energy"], [11.0, 21.3, 1], [11.5, 33.6, 1], [11.6, 28.6, 1], [11.7, 20.5, 1], [12.6, 19.5, 1], [12.7, 26.5, 2], [13.2, 22.6, 4], [13.9, 23.6, 2], [14.3, 25.2, 1], [14.7, 26.5, 1], [14.9, 28.5, 2], [15.3, 25.0, 2], [24.4, 15.9, 1], [26.3, 15.0, 1], [29.7, 15.6, 4], [52.5, 51.5, 1], [54.3, 49.6, 2], [57.6, 49.1, 3], [94.6, 37.0, 1], [97.3, 36.3, 1]], "BEB_cross_section_Å²": {"10 eV": 0.11, "12 eV": 0.396, "15 eV": 1.96, "20 eV": 5.53, "30 eV": 9.91, "50 eV": 13.2, "70 eV": 13.7, "100 eV": 13.2, "200 eV": 10.2, "500 eV": 5.9, "1000 eV": 3.55}, "its_peak": {"eV": 69, "Å²": 13.7}, "BEB_rate_coefficient_for_Maxwellian_electrons_m³_per_s": {"kT = 2 eV": {"value": 3.2e-16, "with_the_methods'_highest_and_lowest_ionisation_energies": [3.2e-16, 3.4e-16]}, "kT = 3 eV": {"value": 2.8e-15, "with_the_methods'_highest_and_lowest_ionisation_energies": [2.8e-15, 2.9e-15]}, "kT = 5 eV": {"value": 1.9e-14, "with_the_methods'_highest_and_lowest_ionisation_energies": [1.9e-14, 1.9e-14]}, "kT = 10 eV": {"value": 9.9e-14, "with_the_methods'_highest_and_lowest_ionisation_energies": [9.9e-14, 1e-13]}}, "on_G₀W₀'s_levels": {"G₀W₀_levels_[binding_eV,kinetic_eV,electrons,make-up]": [[8.5, 44.0, 1, "64% W 5d, 34% Cl 3p"], [9.7, 35.2, 1, "70% W 5d, 23% W 6s"], [10.8, 21.6, 2, "66% S 3p, 25% Cl 3p"], [11.2, 21.2, 1, "71% S 3p"], [11.3, 23.5, 1, "58% S 3p, 28% W 5d"], [11.8, 26.5, 2, "50% S 3p, 38% Cl 3p"], [12.4, 23.1, 4, "88% Cl 3p"], [12.8, 23.5, 1, "84% Cl 3p"], [13.2, 25.3, 3, "58% Cl 3p, 27% W 5d"], [13.8, 27.7, 2, "66% Cl 3p, 26% W 5d"], [14.2, 25.3, 2, "76% Cl 3p"], [21.3, 15.2, 2, "82% S 3s"], [25.1, 15.7, 4, "90% Cl 3s"], [49.4, 50.4, 2, "99% W 5p", "DFT's"], [51.0, 49.6, 4, "98% W 5p", "DFT's"], [86.2, 37.2, 2, "98% W 5s", "DFT's"]], "BEB_cross_section_Å²": {"10 eV": 0.136, "12 eV": 0.715, "15 eV": 3.08, "20 eV": 7.09, "30 eV": 12.0, "50 eV": 15.4, "70 eV": 15.8, "100 eV": 15.0, "200 eV": 11.5, "500 eV": 6.55, "1000 eV": 3.92}, "its_peak": {"eV": 66, "Å²": 15.8}, "BEB_rate_coefficient_for_Maxwellian_electrons_m³_per_s": {"kT = 2 eV": 4.9e-16, "kT = 3 eV": 4e-15, "kT = 5 eV": 2.5e-14, "kT = 10 eV": 1.2e-13}, "agreement": "Its first level, at 8.51 eV, is 1% below ωB97M-V's vertical ionisation energy without its spin–orbit shift. Its peak is 15% above that on Hartree–Fock's levels, and its rate at kT = 3 eV is 42% above theirs."}, "in_ωB97M-V": {"dipole_moment_D": 0.06, "mean_polarisability_Å³": 13.6}, "atoms_in_ωB97X-D3(BJ)_Å": "W 0.000 0.000 0.000; S -0.617 -1.875 -0.677; Cl -0.841 1.859 -0.972; Cl 1.495 0.132 1.690", "notes_on_the_results": {"doubts": ["The singlet of WSCl2 lies too close to its triplet to be sure of its spin.", "In the reference determinant of B2GP-PLYP-D3(BJ), WSCl2⁺ at the neutral's structure is a mixture of spins (⟨S²⟩ is 0.94, against 0.75 for a pure doublet), which makes B2GP-PLYP-D3(BJ) less sure."]}, "run_times": ["ωB97X-D3(BJ) relaxations of a neutral species, with its vibrations, and its single points in four functionals and with spin–orbit coupling, and its ions at that structure, its Hartree–Fock orbitals and its dipole in small fields, in PySCF (4 atoms): 1,028 s on 4 vCPUs (AMD EPYC).", "ωB97X-D3(BJ) single points of a neutral and its cation, with the neutral's Hartree–Fock orbitals and G0W0 levels, in PySCF (4 atoms): 66 s on 4 vCPUs (AMD EPYC)."]}